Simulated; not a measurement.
{"formula": "Pt7AuBi2Sb2", "space_group": "I4/mmm", "property": "Bader charges", "method": {"name": "r²SCAN, with Bader's analysis of the density", "program": "our DFT code", "known_error": "In our tests on over 100 crystals, our DFT code's and VASP's mean charges of an element differed by 0.01 e in the median, and by about 0.3 e at most, in perchlorates, where our DFT code's match a calculation with all the electrons."}, "notes": ["Sites are numbered by element in the order of the structure's list, and are given only where an element's atoms differ by 0.05 e or more.", "A Bader charge is not an oxidation state: in a salt it's usually smaller, and in an alloy it also counts how the atoms share the space.", "Our own script averages the atoms' charges, and gives any maximum of the density on a bond between two like atoms of a non-metal or metalloid to those atoms.", "Electrons between the atoms, as in an electride, count as an atom's unless the density has a maximum there.", "The values leave out spin–orbit coupling."], "values": {"mean_charges_e": {"Pt": -0.44, "Au": 0.05, "Bi": 0.68, "Sb": 0.83}, "charges_of_unlike_sites_e": {"Pt1": -0.15, "Pt2": -0.82, "Pt3": -0.32}, "mean_basin_volumes_Å3": {"Pt": 20.3, "Au": 16.1, "Bi": 24.4, "Sb": 23.2}}, "structure": {"cell": {"a": 3.983, "c": 31.924}, "sites": [["Pt", "2a", 0, 0, 0], ["Pt", "4e", 0, 0, 0.1995], ["Pt", "8g", 0, 0.5, 0.0649], ["Au", "2b", 0, 0, 0.5], ["Bi", "4e", 0, 0, 0.2866], ["Sb", "4e", 0, 0, 0.118]], "relaxed_in": "r²SCAN", "starting_structure": "a calculated one from the Alexandria database"}, "ground_state": {"method": "r²SCAN", "program": "our DFT code", "energy_above_hull_meV_per_atom": 48, "magnetic_order": "none"}, "run_times": {"this_property": ["Our DFT code, r²SCAN single point with Bader charges (12 atoms, 400 k-points): 52 s on 4 vCPUs (Intel Xeon)."]}}